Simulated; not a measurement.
{"film": "amorphous In–Ga–Zn oxide (In:Ga:Zn = 1:2:1)", "atoms_in_a_cell": {"In": 18, "Ga": 36, "Zn": 18, "O": 99}, "method": "Plane-wave PAW calculations in our DFT code, on periodic amorphous cells of about 72 metal atoms, which a learned potential quenched and r²SCAN relaxed. The other methods are single points there, and the nuclei are at rest. DD-PBE0 has 1/ε∞ of exact exchange, and HISS is a double range-separated hybrid. DD-RSH-CAM has Thomas and Fermi's range here, counting the d shells, which isn't fitted to ε(q) as the published method's is. In the gaps that share is 0.287 and that range 1.29 Å⁻¹, while for ε∞ DD-PBE0's share is 1.11 over r²SCAN's ε∞ of the cell. The structures are from the one k-point (¼, ¼, ¼), and the levels and masses from a 2×2×2 mesh that includes Γ. Permittivities are by perturbation theory, with the field on a shifted 2×2×2 mesh. The middle of the smooth cutoff is at 540 eV, or 510 in the hybrids and 570 in TASK, and the ageing's trials were at 330.", "film's_making": "The film is modelled by 8 cubic, periodic and stoichiometric cells of 171 atoms, with no surface and no hydrogen of their own. A learned potential cooled each from a melt, at 10 K/ps from 1,900 to 700 K, at no pressure. r²SCAN relaxed the cells to zero pressure, though a cube keeps a shear stress of about 1 GPa, and aged them: it put a vacancy (neutral, and +2) or a proton at each O, or a hydride beside each metal atom, relaxed, undid that and relaxed again, and kept any form that was over 0.04 eV lower with no O–O or metal–metal bond. A wider search can still find lower ones. A sputtered or ALD film isn't made so, and its structure may differ.", "definitions": "The gap is from the highest filled level to the lowest empty one. The former is a localised tail state, so it isn't a Tauc gap. An edge's zero is the electrostatic potential within 0.5 Å of the O nuclei, less the free atom's, as a mean. It depends on the PAW datasets, so only changes between films in one method mean anything. Those aren't band offsets, since the zero moves with O's neighbours, as a core level does. The mass is the mean of three at the conduction band's minimum, with no carriers. The ions' part is harmonic and at fixed strain, and one soft mode can raise it greatly, so a film's is its cells' median. A metal atom is bonded to each O within 2.65 Å for In, 2.4 for Ga and 2.5 for Zn. The number of atoms that a state is spread over is the inverse of the sum of their shares' squares. Bragg strength is the mean of the three largest |⟨exp(ik·r)⟩|², and crystal-like atoms are counted by Steinhardt's q₆, each for the more ordered of the cations and the anions. A cell that passed 0.35 or 25% was dropped.", "known_errors": "In one cell of InGaZnO₄, Γ alone gave gaps within 0.05 eV (1.1%) of this mesh's in r²SCAN, TASK, HSE06, PBE0, DD-RSH-CAM and G₀W₀, and finer meshes raised r²SCAN's ε∞ by 0.4%. G₀W₀'s gap there, at Γ, was 21% wider from HSE06 than from r²SCAN. Before any ageing, eight cells of InGaZnO₄ that were three times as large had mean gaps at Γ 11 ± 4% narrower in r²SCAN and 7 ± 2% in HSE06 than eight of this size (with standard errors). So the gap isn't converged in size, probably since a larger cell holds a deeper tail state. In r²SCAN those cells were 1.3 ± 0.8% denser, and their mean bonds 0.1 to 0.2% longer. For ten cells drawn at random across the films, r²SCAN in VASP (at 600 eV, with its own PAW datasets) gave gaps at Γ 1.2 to 2.7% narrower than our DFT code's, and pressures of 0.8 to 1.1 GPa, which our DFT code's stiffnesses turn into 0.8 to 1.2% more volume. With harder datasets, at 750 eV and Γ alone, one of them had −0.6 GPa.", "lab_check": "Against measured films, r²SCAN's densities of InGaZnO₄, In₂O₃ and Ga₂O₃ were 2.3% off and the peaks of six bond lengths 0.9% (root mean squares), within our bars of 5 and 2%. Ten measured gaps, of eight compositions from In:Ga:Zn 1:0:1 to Ga₂O₃, were compared with the nearest of ours. On average HSE06's were 21% too narrow, which misses our bar of 15%, r²SCAN's 56%, TASK's 25% and those of G₀W₀ on r²SCAN 6%, while HISS's were 8% too wide, DD-PBE0's 9% and DD-RSH-CAM's 34%. A measured gap is an extrapolated onset, which leaves out the tail states that set these. HSE06's changes with composition were off by 18% of the measured changes (0.14 eV), within our bar of 50%. With no bar set, for InGaZnO₄ and Ga₂O₃ the root of DD-PBE0's ε∞ was 3 to 5% under the refractive index at 620 to 980 nm, and that ε∞ with the ions' part was 1 and 10% over the static permittivity. The masses and edges weren't checked.", "cell": 4, "structure_in_r²SCAN": {"cube's_side_Å": 12.9681, "positions_Å": ["In 11.131 1.400 1.030", "In 8.405 10.614 4.128", "In 7.704 3.974 9.174", "In 2.927 11.589 2.365", "In 10.117 1.534 10.673", "In 6.554 0.698 10.482", "In 1.669 3.051 4.244", "In 7.748 4.319 5.116", "In 8.061 0.009 7.667", "In 3.257 2.451 10.465", "In 12.312 7.595 7.134", "In 5.181 12.324 5.104", "In 10.323 8.630 9.712", "In 9.316 6.233 7.241", "In 7.745 10.412 10.251", "In 5.515 2.389 7.398", "In 8.526 12.819 0.011", "In 12.620 4.506 6.301", "Ga 2.954 5.964 10.220", "Ga 2.455 3.919 7.875", "Ga 10.660 6.116 4.117", "Ga 9.192 9.755 6.871", "Ga 4.836 4.285 4.683", "Ga 6.051 12.554 2.314", "Ga 5.481 5.837 7.181", "Ga 0.402 0.750 11.467", "Ga 9.998 2.729 7.420", "Ga 3.003 8.727 11.867", "Ga 5.818 10.700 0.084", "Ga 0.269 9.863 9.944", "Ga 0.036 11.202 6.788", "Ga 8.366 3.402 12.462", "Ga 7.622 7.630 5.154", "Ga 5.422 7.774 9.845", "Ga 8.620 9.824 0.746", "Ga 9.214 6.503 1.217", "Ga 0.083 1.993 8.567", "Ga 10.628 2.823 3.966", "Ga 4.981 12.272 7.791", "Ga 5.606 5.084 11.670", "Ga 7.948 2.228 2.389", "Ga 1.207 6.301 0.230", "Ga 2.024 0.394 6.207", "Ga 11.285 10.918 2.063", "Ga 1.505 1.075 1.332", "Ga 1.956 12.438 9.109", "Ga 12.842 4.150 2.091", "Ga 3.461 8.429 3.847", "Ga 11.725 9.497 4.726", "Ga 11.150 11.351 11.886", "Ga 0.799 8.831 2.082", "Ga 12.727 0.085 3.864", "Ga 6.559 5.022 1.760", "Ga 11.416 8.380 0.101", "Zn 2.754 6.709 6.664", "Zn 0.694 6.651 4.336", "Zn 3.822 6.462 1.371", "Zn 10.604 11.749 8.928", "Zn 10.718 4.799 9.330", "Zn 3.946 0.394 12.801", "Zn 0.611 4.032 11.016", "Zn 2.590 3.551 0.686", "Zn 10.609 12.839 5.851", "Zn 8.311 6.640 11.105", "Zn 6.390 8.156 2.228", "Zn 11.047 4.772 12.461", "Zn 5.864 9.203 7.396", "Zn 4.441 1.898 2.723", "Zn 4.751 10.895 10.368", "Zn 12.738 6.791 10.501", "Zn 1.226 11.041 12.713", "Zn 3.064 10.190 5.892", "O 2.289 5.273 1.348", "O 4.322 0.021 3.368", "O 1.131 2.751 2.216", "O 1.741 7.862 3.316", "O 11.629 12.210 7.451", "O 8.928 5.789 9.305", "O 11.946 4.964 10.702", "O 5.915 9.513 9.470", "O 7.244 11.729 1.115", "O 8.804 4.127 6.972", "O 4.628 7.543 2.744", "O 3.815 0.384 6.495", "O 9.692 8.253 0.774", "O 10.543 0.120 12.284", "O 3.706 2.650 8.396", "O 11.670 10.235 0.336", "O 5.222 5.225 0.520", "O 9.226 12.950 9.562", "O 3.367 1.834 1.115", "O 5.955 4.444 8.222", "O 12.075 11.588 4.903", "O 2.241 12.609 0.291", "O 1.230 0.703 7.878", "O 0.848 6.362 6.307", "O 10.976 4.392 4.952", "O 9.709 3.080 9.269", "O 3.655 7.662 10.438", "O 10.485 5.904 2.353", "O 4.050 4.600 10.829", "O 9.461 10.614 2.265", "O 1.453 9.585 11.315", "O 7.318 8.787 3.817", "O 4.922 10.757 6.642", "O 8.760 2.977 3.869", "O 11.702 12.657 2.219", "O 6.218 0.392 6.691", "O 1.970 0.645 10.509", "O 3.741 11.933 9.118", "O 10.215 8.151 7.614", "O 9.155 10.839 12.178", "O 9.918 9.459 5.102", "O 4.102 5.325 6.021", "O 1.392 6.022 11.252", "O 3.341 8.271 5.717", "O 9.129 1.106 1.593", "O 6.314 6.635 10.946", "O 11.833 7.388 4.775", "O 4.730 11.861 1.081", "O 7.013 1.953 8.842", "O 10.179 2.969 12.328", "O 6.316 1.435 2.338", "O 11.383 5.671 7.635", "O 11.297 7.715 11.395", "O 2.725 5.679 8.411", "O 0.980 1.225 4.996", "O 3.584 10.285 3.902", "O 4.353 9.965 12.010", "O 12.718 9.436 6.298", "O 6.439 11.606 11.475", "O 12.732 4.968 0.449", "O 5.223 7.424 8.029", "O 4.757 1.254 11.305", "O 12.928 11.929 11.541", "O 6.851 6.136 5.977", "O 6.225 4.718 3.522", "O 7.506 6.574 1.822", "O 11.278 1.216 4.495", "O 0.924 10.971 8.661", "O 11.313 3.092 2.269", "O 1.188 3.377 9.162", "O 7.618 8.758 6.646", "O 1.322 12.890 2.792", "O 9.170 10.348 8.669", "O 1.909 3.030 11.911", "O 6.530 12.115 8.952", "O 12.714 8.208 9.146", "O 9.206 5.562 12.548", "O 9.091 6.409 5.088", "O 11.852 2.825 7.413", "O 7.687 3.647 1.190", "O 8.502 8.489 10.640", "O 1.728 11.529 6.112", "O 2.676 7.568 0.226", "O 12.206 1.492 10.152", "O 8.018 1.498 11.768", "O 3.652 3.274 3.789", "O 9.394 1.235 6.679", "O 1.778 10.140 1.358", "O 12.956 7.687 0.856", "O 0.422 4.785 3.789", "O 6.020 3.176 5.592", "O 8.815 11.535 6.169", "O 6.758 11.813 3.871", "O 11.401 10.402 10.242", "O 7.118 4.050 11.251", "O 0.054 1.437 0.155", "O 6.851 9.231 0.644", "O 12.254 9.596 2.950", "O 1.565 3.630 6.305"], "greatest_shear_stress_from_being_held_cubic_GPa": 0.8}, "network_in_r²SCAN": {"percent_of_atoms_by_their_number_of_bonds": {"In": {"5": 39, "6": 61}, "Ga": {"4": 67, "5": 33}, "Zn": {"4": 94, "5": 6}, "O": {"2": 1, "3": 65, "4": 34}}, "bonds'_quartiles_Å": {"In–O": [2.108, 2.154, 2.216], "Ga–O": [1.847, 1.868, 1.905], "Zn–O": [1.935, 1.969, 2.022]}, "percent_of_linked_polyhedra_that_share": {"a corner": 84, "an edge": 16, "a face": 0}, "radius_of_a_cell's_widest_void_to_the_nuclei_Å": 2.7, "Bragg_strength": 0.15, "percent_of_crystal-like_atoms": 3, "mean_Bader_charges_e": {"In": 1.96, "Ga": 1.96, "Zn": 1.32, "O": -1.31}}, "edge_states_in_HSE06": {"highest_filled": {"atoms_that_it_is_spread_over": 8, "percent_on": {"In": 1, "Ga": 2, "Zn": 8, "O": 89}}, "lowest_empty": {"atoms_that_it_is_spread_over": 145, "percent_on": {"In": 19, "Ga": 18, "Zn": 10, "O": 52}}}, "warnings_on_these_values": ["permittivities: soft_polar_mode"], "values": {"gap, in eV": {"r²SCAN": 1.41, "TASK": 2.38, "HSE06": 2.56, "HISS": 3.5, "DD-PBE0": 3.64, "DD-RSH-CAM": 4.42, "G₀W₀ on r²SCAN": 3.09}, "valence edge against a reference at the O atoms, in eV": {"r²SCAN": -9.95, "TASK": -10.41, "HSE06": -10.8, "HISS": -11.81, "DD-PBE0": -11.49, "DD-RSH-CAM": -12.29}, "conduction edge against a reference at the O atoms, in eV": {"r²SCAN": -8.54, "TASK": -8.03, "HSE06": -8.23, "HISS": -8.32, "DD-PBE0": -7.85, "DD-RSH-CAM": -7.87}, "electron's effective mass, in m₀": {"r²SCAN": 0.256, "TASK": 0.319, "HSE06": 0.281}, "optical permittivity ε∞": {"r²SCAN": 3.81, "DD-PBE0": 3.43}, "ions' part of the static permittivity": {"r²SCAN": 8.6}, "density, in g/cm³": {"r²SCAN": 5.59}, "mean In–O bond, in Å": {"r²SCAN": 2.188}, "mean Ga–O bond, in Å": {"r²SCAN": 1.89}, "mean Zn–O bond, in Å": {"r²SCAN": 1.988}, "mean number of bonds of In": {"r²SCAN": 5.61}, "mean number of bonds of Ga": {"r²SCAN": 4.33}, "mean number of bonds of Zn": {"r²SCAN": 4.06}, "mean number of bonds of O": {"r²SCAN": 3.33}}, "ageing_in_r²SCAN": {"trials": 369, "of_which_lowered_the_cell": 0, "lower_forms_taken": 0, "each_cell's_fall_in_energy_eV": [0.0], "like_trials_afterwards_at_random_sites": 24, "falls_of_over_0.04_eV_in_those": []}, "note_on_the_runs": "A run of the ageing, or of its test, holds dozens to hundreds of relaxations, of which only the longest gives the steps and atoms below. A figure in a warning there is one run's.", "run_times": ["anneals by molecular dynamics, and relaxations with a learned potential, and not DFT, 7 runs (171 atoms): 134 to 1,201 s each on one shared H100.", "r²SCAN relaxation of the atoms and the volume, in our DFT code (171 atoms): 13 s on one H200.", "r²SCAN relaxations that age the cell, in our DFT code, 2 runs (170 atoms): 343 to 1,216 s each on one H200.", "permittivities by perturbation theory, in r²SCAN and then DD-PBE0, in our DFT code (171 atoms): 183 s on one H200.", "single points in r²SCAN, TASK, HSE06, HISS, DD-PBE0, DD-RSH-CAM, with the search for lower states, in our DFT code (171 atoms): 189 s on one H200.", "G₀W₀ on r²SCAN, in our DFT code (171 atoms): 43 s on one H200.", "effective masses by perturbation theory, in r²SCAN, TASK and HSE06, in our DFT code (171 atoms): 24 s on one H200.", "r²SCAN relaxations that test the cell's ageing, in our DFT code (170 atoms): 111 s on one H200."]}